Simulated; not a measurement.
{"formula": "CsRb2GdF6", "space_group": "C2/m", "property": "Bader charges", "method": {"name": "r²SCAN, with Bader's analysis of the density", "program": "our DFT code", "known_error": "In our tests on over 100 crystals, our DFT code's and VASP's mean charges of an element differed by 0.01 e in the median, and by about 0.3 e at most, in perchlorates, where our DFT code's match a calculation with all the electrons."}, "notes": ["A Bader charge is not an oxidation state: in a salt it's usually smaller, and in an alloy it also counts how the atoms share the space.", "Our own script averages the atoms' charges, and gives any maximum of the density on a bond between two like atoms of a non-metal or metalloid to those atoms.", "The remaining notes are on the crystal's structure and ground state.", "The gap of a halide in r²SCAN is typically 25 to 35% too narrow, by our tests.", "r²SCAN can choose the wrong magnetic order, or give one to a crystal that really has none."], "caution": "The crystal's structure or ground state is in some doubt; see the notes after the results.", "values": {"mean_charges_e": {"Cs": 0.92, "Rb": 0.91, "Gd": 2.3, "F": -0.84}, "mean_basin_volumes_Å3": {"Cs": 37.0, "Rb": 28.5, "Gd": 14.8, "F": 19.2}}, "structure": {"cell": {"a": 11.615, "b": 6.81, "c": 6.912, "beta": 123.04}, "sites": [["Cs", "2a", 0, 0, 0], ["Rb", "4i", 0.2452, 0, 0.7179], ["Gd", "2d", 0, 0.5, 0.5], ["F", "4i", 0.2993, 0, 0.1618], ["F", "8j", 0.081, 0.2732, 0.3735]], "relaxed_in": "r²SCAN", "starting_structure": "a calculated one from the Alexandria database"}, "ground_state": {"method": "r²SCAN", "program": "our DFT code", "energy_above_hull_meV_per_atom": 38, "magnetic_order": "ferromagnetic", "kind_of_order_is_decided_in_this_method": false}, "notes_on_the_results": {"notes": ["The basins leave out 2% of the cell, where the density is under 0.001 electrons per bohr³.", "The remaining notes are on the crystal's structure and ground state.", "The magnetic order is undecided, since the lowest states are too close to rank with confidence."]}, "run_times": {"this_property": ["Our DFT code, r²SCAN single point with Bader charges (10 atoms, 192 k-points, spin-polarised): 44 s on 16 vCPUs (Intel Xeon)."]}}